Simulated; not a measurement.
{"formula": "Mo9Se11", "space_group": "P6_3/m", "property": "lattice thermal conductivity", "of": {"temperature_K": 300}, "method": {"name": "the phonons' Boltzmann equation with three-phonon, four-phonon and isotope scattering but none by electrons, and wave-like tunnelling between branches, on forces from r²SCAN", "program": "The DFT code, phono3py 4.13 and FourPhonon 1.3, with our own scripts for the force constants", "known_error": "In our test on six metals, against the lattice's part in published calculations that have the electrons' scattering, three came within 15% and three were about 2 to 4 times too high, and four carbides and nitrides that we checked for their high values were 4 to 9 times too high."}, "notes": ["The conductivity is a mean over directions, for the perfect lattice as it is at 0 K, whether or not that survives to this temperature.", "The force constants were fitted to the forces in 36 randomly displaced supercells, without the long-range forces of Born charges, which need a gap.", "In r²SCAN the crystal has no gap, or one of under 0.1 eV. Heat that electrons carry, which is most of a good metal's, is left out, and so is their scattering of phonons. In our test, InAs, InSb and black phosphorus, whose calculated gaps are under 0.1 eV, came within 13% of their measured conductivities. Cu, TiC and θ-TaN came within 15% of the lattice's part in published calculations that have that scattering, but W was 4 times as high. Al was about 2 to 3.5 times as high as published even without it. TiN, HfN, TaC and NbC, which were checked for their high values, were 4 to 9 times as high as published lattice parts.", "The strongest bonds set the cubic forces' share, which says little of a loosely held atom.", "The carriers' medians are weighted by the heat that each mode carries, and that of the free path needn't be the product of the other two. These medians follow whichever modes still carry the heat, so more scattering can raise them.", "The carriers' speed along a direction is only its part that way, and the figures that name no direction are of the mean.", "Branches are counted from the lowest at each wavevector.", "The phonons' mesh has 125 wavevectors, and a listed mode's share of the heat is that of all its equivalent wavevectors together. The modes nearest Γ also stand for the longer waves that the mesh misses, so their shares, and those of the lowest frequencies, depend on the mesh.", "Tunnelling between branches is in the conductivity, and is left out of the shares of the heat and of the medians.", "An element's sites are numbered in the order in which the structure lists them.", "The heat capacity and the diffusivity too are the vibrations' alone.", "The supercells' electrons are smeared by 0.2 eV, which weakens any anomaly that comes from the Fermi surface.", "Wavevectors q are in the reciprocal axes of the conventional cell."], "caution": "Some of these results are doubtful; see the notes after them.", "values": {"conductivity_W_per_m_K": 2.1, "conductivity_by_axis_W_per_m_K": {"a": 1.4, "b": 1.4, "c": 3.3}, "isotopically_pure_conductivity_W_per_m_K": 2.1, "conductivity_in_100_nm_grains_W_per_m_K": 1.2, "conductivity_by_axis_within_one_100_nm_grain_W_per_m_K": {"a": 0.86, "b": 0.86, "c": 1.9}, "frequency_below_which_heat_is_carried_in_100_nm_grains_cm-1": {"50%": 32, "90%": 62}, "percent_of_heat_by_the_lowest_three_branches_in_100_nm_grains": 73, "lattice_thermal_diffusivity_mm2_per_s": 1.3, "isochoric_heat_capacity_MJ_per_m3_K": 1.61, "heat_carriers": {"median_free_path_nm": 61, "median_speed_km_per_s": 1.9, "median_lifetime_ps": 28, "percent_of_heat_capacity_that_carries_half_the_heat": 0.47}, "heat_carriers_along_the_best_direction": {"median_speed_km_per_s": 1.8, "median_lifetime_ps": 26, "percent_of_heat_capacity_that_carries_half_the_heat": 0.34}, "heat_carriers_along_the_worst_direction": {"median_speed_km_per_s": 1.2, "median_lifetime_ps": 33, "percent_of_heat_capacity_that_carries_half_the_heat": 0.27}, "frequency_below_which_heat_is_carried_cm-1": {"50%": 26, "90%": 47}, "percent_of_heat_by_frequency_cm-1": {"0 to 20": 26, "20 to 30": 33, "30 to 40": 22, "40 to 50": 10, "50 to 60": 3, "60 to 70": 3, "over 70": 4}, "percent_of_heat_by_branch": {"1": 25, "2": 26, "3": 31, "4": 5, "5": 4, "6": 1, "7 to 120": 8}, "modes_that_carry_the_most_heat": [{"branch": 3, "at": "q = (1/5, 0, 1/5)", "equivalent_wavevectors": 12, "frequency_cm-1": 32, "speed_km_per_s": 3.2, "lifetime_ps": 26, "percent_of_heat": 9.6}, {"branch": 3, "at": "q = (1/5, 0, 0)", "equivalent_wavevectors": 6, "frequency_cm-1": 21, "speed_km_per_s": 2.5, "lifetime_ps": 59, "percent_of_heat": 7.7}, {"branch": 1, "at": "q = (1/5, 0, 1/5)", "equivalent_wavevectors": 12, "frequency_cm-1": 16, "speed_km_per_s": 1.9, "lifetime_ps": 55, "percent_of_heat": 6.8}, {"branch": 2, "at": "q = (1/5, 0, 1/5)", "equivalent_wavevectors": 12, "frequency_cm-1": 17, "speed_km_per_s": 1.7, "lifetime_ps": 62, "percent_of_heat": 6.6}, {"branch": 3, "at": "q = (0, 0, 1/5)", "equivalent_wavevectors": 2, "frequency_cm-1": 24, "speed_km_per_s": 4.2, "lifetime_ps": 62, "percent_of_heat": 5.2}, {"branch": 2, "at": "q = (1/5, 0, 0)", "equivalent_wavevectors": 6, "frequency_cm-1": 17, "speed_km_per_s": 2.0, "lifetime_ps": 58, "percent_of_heat": 5.0}, {"branch": 2, "at": "q = (1/5, 0, 2/5)", "equivalent_wavevectors": 12, "frequency_cm-1": 26, "speed_km_per_s": 2.0, "lifetime_ps": 30, "percent_of_heat": 3.2}, {"branch": 1, "at": "q = (1/5, 0, 0)", "equivalent_wavevectors": 6, "frequency_cm-1": 11, "speed_km_per_s": 1.2, "lifetime_ps": 94, "percent_of_heat": 3.0}], "heat_capacity_weighted_anharmonic_linewidth_percent_of_frequency": 1.7, "cubic_forces_at_classical_thermal_displacements_percent_of_harmonic": 17, "four_phonon_percent_of_heat_carrying_phonons_scattering": 2, "tunnelling_percent_of_conductivity": 7}, "structure": {"cell": {"a": 9.559, "c": 12.192}, "sites": [["Mo", "6h", 0.1789, 0.5007, 0.25], ["Mo", "12i", 0.1646, 0.6467, 0.0615], ["Se", "4f", "1/3", "2/3", 0.6031], ["Se", "6h", 0.0099, 0.6414, 0.25], ["Se", "12i", 0.0389, 0.3368, 0.0783]], "relaxed_in": "r²SCAN", "starting_structure": "a measured one from the Crystallography Open Database"}, "ground_state": {"method": "r²SCAN", "program": "dft", "energy_above_hull_meV_per_atom": 52, "magnetic_order": "none"}, "notes_on_the_results": {"notes": ["Its phonons live so long that scattering by electrons, which is left out, may well dominate. So the conductivity may be several times too high, and fall too fast with temperature.", "The conductivity would be 2% higher without four-phonon scattering, and unchanged in the relaxation-time approximation.", "Our own correction for the longest sound waves, which phono3py's mesh samples poorly, gives 18% of the conductivity.", "The grains' walls are taken to scatter every phonon. The conductivity in grains includes 0.14 W/(m K) of tunnelling, which was calculated again with the walls' scattering added to the modes' widths. The values by axis within one grain include tunnelling.", "Tunnelling isn't calculated again for the mean values without four-phonon scattering and with one isotope of each element, but is held at 0.14 W/(m K).", "By the fitted force constants, the lowest optical mode at Γ is 41 cm⁻¹, with 62% of its kinetic energy on Se (35% on Se3 and 21% on Se1) and 38% on Mo (35% on Mo2); and the lowest mode of the waves that double the cell, at M, is 20 cm⁻¹, moving the atoms mostly perpendicular to c, with 52% of its kinetic energy on Se (26% on Se3 and 17% on Se2) and 48% on Mo (30% on Mo2 and 18% on Mo1). Under 40 cm⁻¹ the fit can be off by tens of cm⁻¹, and can hide a weak instability. A mode can be low because its atoms are heavy, so these shares needn't show which atom is held most loosely.", "A separate calculation of its harmonic spectrum, by frozen waves, found no imaginary mode at its own wavevectors."]}, "run_times": {"this_property": ["Drawing of randomly displaced supercells: 3 s on 4 vCPUs (Intel Xeon).", "r²SCAN single point, 40 runs: from 85 s (120 atoms, 2×2×2 k-mesh) to 6.8 min (160 atoms, 12 k-points) on 16 vCPUs (AMD EPYC), summing to 2.8 h.", "phono3py and FourPhonon, phonon Boltzmann transport with three-phonon scattering and randomly sampled four-phonon processes, after a fit of force constants to given forces (40 atoms, 125 three-phonon q-points): 5.2 min on 16 vCPUs (Intel Xeon).", "Together these used 47 vCPU-hours."]}}